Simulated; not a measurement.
{"formula": "Ti3NiRu2", "space_group": "P4/mmm", "property": "relaxed structure and formation energy", "method": {"name": "r²SCAN", "program": "dft", "known_error": "On magnetic metals in our tests, it missed measured formation enthalpies by 0.08 eV per atom and volumes by 2% on average. Its competing phases and elements may have used any of our builds. Put on one zero, their energies agreed within 0.13 meV per atom in nine of ten, but about one magnetic run in fifty ended in another state."}, "notes": ["A learned potential took the relaxation's first steps, and DFT finished it. No distortion of lower symmetry was looked for, except any that an order of spins or orbitals brings, so the crystal may be unstable against one.", "The hull is built from a list of measured and predicted phases of these elements, in the same method. Most of those were relaxed by a learned potential and then loosely by DFT, which in a few left the potential's cell as it was.", "In our tests the cohesive energies of 22 transition metals missed by 0.4 eV per atom on average, and a compound carries its elements' errors in proportion.", "The states at the Fermi level are averaged over about 0.1 eV.", "A label such as Ti1 counts that element's sites, in the structure's order.", "The formation energy is relative to ω-Ti (lower in r²SCAN than its usual form), ferromagnetic fcc Ni and hcp Ru.", "Our list of phases has no other structure of this formula, so none was compared.", "r²SCAN can give a metal moments that are too large, or that the real one lacks, and can choose the wrong order."], "structure": {"cell": {"a": 3.067, "c": 8.996}, "sites": [["Ti", "1a", 0, 0, 0], ["Ti", "2g", 0, 0, 0.3383], ["Ni", "1d", 0.5, 0.5, 0.5], ["Ru", "2h", 0.5, 0.5, 0.1711]], "relaxed_in": "r²SCAN", "before_relaxation": {"source": "a calculated one from the Alexandria database", "space_group": "P4/mmm", "cell": {"a": 3.082, "c": 9.056}, "sites": [["Ti", "1a", 0, 0, 0], ["Ti", "2g", 0, 0, 0.3384], ["Ni", "1d", 0.5, 0.5, 0.5], ["Ru", "2h", 0.5, 0.5, 0.1712]]}}, "values": {"formation_energy_eV_per_atom": -0.664, "energy_above_hull_meV_per_atom": 28, "cohesive_energy_eV_per_atom": 5.88, "band_gap_eV": 0.0, "states_at_fermi_level_per_eV_per_atom": 0.45, "unenhanced_sommerfeld_coefficient_mJ_per_K2_per_mol_of_atoms": 1.06, "density_g_per_cm3": 7.94, "volume_Å3_per_atom": 14.1, "magnetic_order": "antiferromagnetic", "kind_of_order_is_decided_in_this_method": true, "net_moment_μB_per_formula_unit": 0.0, "dimensions_of_bonding": 3, "is_polar": false, "nearest_neighbours_Å": {"Ti–Ni": 2.61, "Ti–Ru": 2.64}, "neighbours": {"Ti1": "8 Ru at 2.66 Å and 6 Ti (2 at 3.04 and 4 at 3.07 Å)", "Ti2": "4 Ni at 2.61 Å, 4 Ru at 2.64 Å and 6 Ti (1 at 2.91, 1 at 3.04 and 4 at 3.07 Å)", "Ni": "8 Ti at 2.61 Å, 2 Ru at 2.96 Å and 4 Ni at 3.07 Å", "Ru": "8 Ti (4 at 2.64 and 4 at 2.66 Å), 1 Ni at 2.96 Å and 5 Ru (4 at 3.07 and 1 at 3.08 Å)"}, "lowest_mixture_of_other_formulas": [{"formula": "TiRu", "space_group": "Pm-3m", "share_of_atoms": 0.667, "formation_energy_eV_per_atom": -0.839, "structure_is_from": "the Materials Project"}, {"formula": "TiNi", "space_group": "Cmcm", "share_of_atoms": 0.333, "formation_energy_eV_per_atom": -0.4, "structure_is_from": "the Materials Project"}], "energy_above_that_mixture_meV_per_atom": 28}, "run_times": {"relaxation_and_ground_state": ["The learned potential PET-OMat, first guess at the structure, which DFT may not use (6 atoms): 7 s on 4 vCPUs (AMD EPYC).", "r²SCAN single point, 17 runs: from 8 s (6 atoms, 384 k-points, light settings) to 48 s (12 atoms, 192 k-points, spin-polarised, light settings) on 4 vCPUs (AMD EPYC), summing to 6.5 min.", "r²SCAN single point, 3 runs (12 atoms, spin-polarised): from 10 s (192 k-points, light settings) to 17 s (512 k-points) on 16 vCPUs (AMD EPYC), summing to 40 s.", "r²SCAN relaxation, 2 runs (spin-polarised, 5 steps): 9 s (6 atoms, 432 k-points) and 25 s (12 atoms, 512 k-points) on 16 vCPUs (AMD EPYC).", "r²SCAN single point with band energies (12 atoms, 512 k-points, bands at 127 k-points, spin-polarised): 27 s on 16 vCPUs (AMD EPYC).", "Together these used 53 vCPU-minutes."]}}